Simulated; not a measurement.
{"formula": "PdS", "space_group": "P4_2/m", "property": "point defect", "of": {"defect": "Cl on S's site"}, "method": {"name": "DD-RSH-CAM supercell at one k-point, with the atoms held where r²SCAN left them after a search in PBEsol, and corrected for its size", "program": "VASP 6.6.1, with our DFT code for the band gap and the permittivities, and pydefect 0.10.1 for the correction", "known_error": "Seventeen donors' levels were 0.19 eV from measured ones on average, but the six deeper than 0.1 eV were 0.4 off and the worst 1.7."}, "notes": ["Those differ slightly, which adds to the error of any difference between the runs, and can by itself fail a check.", "Charges from +1 to −1 were calculated, in a supercell of 64 atoms whose images lie 11.3 Å apart. There, at one mean-value k-point, away from Γ, VASP relaxed eight defect structures with PBEsol, and then, with r²SCAN, the best at each charge that the defect held. A relaxation stops, often at its first step in the second functional, once it is predicted to gain under 4 meV more in the first or 8 meV in the second, and that gain is counted. One that runs out of steps may have up to 50 meV left. The size correction (after Kumagai and Oba) uses a static permittivity of 18 to 20 by axis, from our DFT code's perturbation theory with r²SCAN. That functional gives this crystal a direct gap of only 0.29 eV, so the permittivity is a rough one, from a coarse k-mesh that avoids the points of high symmetry.", "This method can miss carriers that trap themselves on low-spin Co in its oxides, so it may miss one on Pd here, and a shallow level may in truth be deep.", "A DX centre isn't ruled out, since the search has missed that deep state of charge −1 in other such donors. Only the nearest neighbours are listed, so longer bonds may be left out.", "A shallow level's depth isn't the hybrid's own, since the model takes its mass and permittivity from the study in r²SCAN."], "caution": "Some of these results are doubtful; see the notes after them.", "values": {"host_band_gap_eV": 0.77, "stable_charges": [1, 0], "transition_levels": [{"charges": "+1/0", "above_valence_band_eV": 0.75, "below_conduction_band_eV": 0.02, "kind": "shallow donor"}]}, "structure": {"cell": {"a": 6.474, "c": 6.636}, "sites": [["Pd", "2c", 0, 0.5, 0], ["Pd", "2e", 0, 0, 0.25], ["Pd", "4j", 0.4681, 0.2573, 0], ["S", "8k", 0.193, 0.3079, 0.2287]], "relaxed_in": "r²SCAN", "starting_structure": "a measured one from the Crystallography Open Database"}, "ground_state": {"method": "r²SCAN", "program": "our DFT code", "energy_above_hull_meV_per_atom": 0, "magnetic_order": "none"}, "notes_on_the_results": {"notes": ["VASP then ran DD-RSH-CAM on two of the defect's structures and on the perfect cell, with the atoms held. Those are the states that were stable in r²SCAN or might become so, and the hybrid hasn't tested any other charge. The valence-band top is the perfect cell's highest level, moved by r²SCAN's step from its k-point to the true top, and the gap of 0.8 eV is DD-RSH-CAM's by our DFT code. DD-RSH-CAM's share of exact exchange falls from 100% at short range to 5% at long range, which is the inverse of the crystal's electronic permittivity, and is half way between at 0.3 Å. Where a band edge is made of d levels whose shell isn't full, DD-RSH-CAM's gap can be far too wide: by 1 to 3 eV in the monoxides from MnO to NiO (Liu et al., 2020, J. Phys.: Condens. Matter 32, 015502). In our tests it is 0.7 eV too wide in TiO₂, whose shell is empty, and in LiCoO₂, whose cobalt has no moment, it is 6.5 eV where HSE06 gives 4.2.", "As the Fermi level rises through the gap, the defect's charge goes from +1 to 0. (+1/0) is shallow: no deeper state of its electron was found, and a hydrogen-like model with a calculated band mass of 0.41 free-electron masses binds it by roughly 0.016 eV. No negative state was found to be stable in the gap.", "Counting from the valence-band top, the study from r²SCAN's energies, in HSE06's gap of 0.9 eV, has (+1/0) shallow, about 0.016 eV from the conduction-band bottom by a hydrogen-like model.", "At a charge of +1, it has 4 Pd at 2.41 to 2.47 Å, where S had 4 Pd at 2.33 to 2.36 Å.", "In DD-RSH-CAM some of the charge is in a band at a charge of 0, so that state is left out.", "These further numbers aren't settled. A state at a charge of 0 isn't counted, since some of the charge is in a band. If it is counted, then by DD-RSH-CAM's own states, at +1 and 0, (+1/0) lies 0.17 eV inside the conduction band. The energy of so spread an electron depends on the cell. At its one k-point, the perfect crystal's lowest empty level lies 0.46 eV above the conduction-band bottom, and the electron gains up to 0.10 eV by exchange with itself.", "The remaining notes are on the crystal's structure and ground state.", "In r²SCAN, a gap as narrow as this crystal's is often half the real one, or less."]}, "run_times": {"this_property": ["Our DFT code, r²SCAN DFPT permittivity and Born charges with their ground state (16 atoms, 128 k-points, 128-point k-mesh for the density and further k-points of its own for the field's response): 5.8 min on 4 vCPUs (Intel Xeon Platinum 8488C).", "Our DFT code, RPA@r²SCAN dielectric matrix at one q-point with its ground state (16 atoms, 2 k-points, 1,160 empty bands, 150 eV screening cutoff): 18 s on 16 vCPUs (AMD EPYC).", "Our DFT code, DD-RSH-CAM single point, 2 runs (16 atoms, 54 k-points): 57 to 63 s each on 16 vCPUs (AMD EPYC).", "Our DFT code, DD-RSH-CAM's screened stand-in single point with band energies, 2 runs (16 atoms, 54 k-points): 69 s (bands at 4 k-points) and 85 s (bands at 3 k-points) on 16 vCPUs.", "Our DFT code, r²SCAN single point (16 atoms, 36 k-points): 7 s on 4 vCPUs (Intel Xeon 6975P-C).", "Our DFT code, HSE06 single point with band energies (16 atoms, 54 k-points, bands at 4 k-points): 82 s on 16 vCPUs (AMD EPYC).", "Our DFT code, HSE06 single point (16 atoms, 54 k-points): 77 s on 16 vCPUs (Intel Xeon).", "Our DFT code, r²SCAN single point with band energies (16 atoms, 5×5×5 k-mesh, bands at 4 k-points): 16 s on 4 vCPUs (Intel Xeon Platinum 8488C).", "Our DFT code, r²SCAN DFPT permittivity and Born charges with their ground state (16 atoms, 32 k-points): 11 min on 4 vCPUs (Intel Xeon Platinum 8488C).", "Our DFT code, r²SCAN DFPT Γ-point phonons with their ground state (16 atoms, 32 k-points): 68 min on 4 vCPUs (Intel Xeon Platinum 8259CL).", "pydefect, finite-size charge corrections, 8 runs: 2 s each on 4 vCPUs, summing to 16 s.", "Its runs, timed or not, include those on the perfect crystal, and the semilocal search for the defect's structures."]}}